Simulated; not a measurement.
{"formula": "GaNbO4", "space_group": "C2/m", "property": "point defect", "of": {"defect": "Cl on O's site", "site": ["O", "4i", 0.1379, 0, 0.0162]}, "method": {"name": "HSE06 supercell at one k-point, with the atoms held where r²SCAN left them after a search in PBEsol, and corrected for its size", "program": "VASP 6.6.1, with our DFT code for the band gap and the permittivities, and pydefect 0.10.1 for the correction", "known_error": "Twenty donors' levels were 0.13 eV from measured ones on average, but the eight deeper than 0.1 eV were 0.3 off and the worst 1.2."}, "notes": ["Only the nearest neighbours are listed, so longer bonds may be left out.", "In such a compound of Nb, HSE06's gap may be too wide as well as too narrow, and the levels' depths err with it.", "The remaining notes are on the crystal's structure and ground state.", "In a wide-gap oxide of Ti, V, Nb, Ta, Mo or W, the gap in r²SCAN is typically 0 to 15% below the measured edge of absorption, by our tests."], "caution": "Some of these results are doubtful; see the notes after them.", "structure": {"cell": {"a": 12.491, "b": 3.795, "c": 6.622, "beta": 107.9}, "sites": [["Ga", "4i", 0.1976, 0, 0.316], ["Nb", "4i", 0.1035, 0, 0.7323], ["O", "4i", 0.0543, 0, 0.3649], ["O", "4i", 0.1379, 0, 0.0162], ["O", "4i", 0.259, 0, 0.6454], ["O", "4i", 0.3621, 0, 0.2979]], "relaxed_in": "r²SCAN", "starting_structure": "a measured one from the Crystallography Open Database"}, "values": {"host_band_gap_eV": 5.12, "stable_charges": [1, 0], "further_charges_may_be_stable": true, "transition_levels": [{"charges": "+1/0", "above_valence_band_eV": 3.93, "below_conduction_band_eV": 1.19}]}, "ground_state": {"method": "r²SCAN", "program": "our DFT code", "energy_above_hull_meV_per_atom": 0, "magnetic_order": "none"}, "notes_on_the_results": {"notes": ["Charges from +1 to −1 were calculated, in a supercell of 72 atoms whose images lie 9.5 Å apart. There, at one mean-value k-point, away from Γ, VASP relaxed eleven defect structures with PBEsol, and then, with r²SCAN, the best at each charge that the defect held. A relaxation stops, often at its first step in the second functional, once it is predicted to gain under 4 meV more in the first or 8 meV in the second, and that gain is counted. One that runs out of steps may have up to 50 meV left. The size correction (after Kumagai and Oba) uses a static permittivity of 11.7 to 18.9 by axis. Of three sites it is on the one that is lowest at a charge of +1, by 0.40 and 1.39 eV in PBEsol. Its other charges were started only there, and on another site its levels may differ. Of the four sites that O has, only three were calculated.", "VASP then ran HSE06 on two of the defect's structures and on the perfect cell, with the atoms held. Those are the states that were stable in r²SCAN or might become so, and the hybrid hasn't tested any other charge. The valence-band top is the perfect cell's highest level, moved by r²SCAN's step from its k-point to the true top, and the gap of 5.1 eV is HSE06's by our DFT code.", "As the Fermi level rises through the gap, the defect's charge goes from +1 to 0. (+1/0) lies 3.93 eV above the valence-band top and 1.19 eV below the conduction-band bottom. No negative state was found to be stable in the gap.", "Counting from the valence-band top, the study from r²SCAN's energies, in the same gap, has (+1/0) at 4.01 eV.", "At a charge of +1, it has 1 Ga at 2.26 Å, 1 Nb at 2.33 Å and 1 O at 2.61 Å, where O had 1 Nb at 1.80 Å and 1 Ga at 1.89 Å, and lies 0.5 Å off the site. At a charge of 0, with one unpaired electron and 80% of the atoms' spin on one Nb, it has 1 Ga at 2.26 Å, 1 Nb at 2.36 Å and 1 O at 2.69 Å, where O had 1 Nb at 1.80 Å, 1 Ga at 1.89 Å and 1 O at 2.81 Å, and lies 0.8 Å off the site.", "At a charge of −1 the extra electrons spread widely from each of the search's usual starting structures that settled in PBEsol, whose conduction band lies too low. A DX centre isn't ruled out.", "The remaining notes are on the crystal's structure and ground state.", "The crystal's relaxation began in space group C2 with 12 atoms in the primitive cell, and ended within 0.03 Å of the higher symmetry of space group C2/m."]}, "run_times": {"this_property": ["Our DFT code, r²SCAN single point (12 atoms, 72 k-points): 6 s on 4 vCPUs (AMD EPYC).", "Our DFT code, HSE06 single point with band energies (12 atoms, 36 k-points, bands at 6 k-points): 44 s on 16 vCPUs (AMD EPYC).", "Our DFT code, r²SCAN single point with band energies (12 atoms, 135 k-points, bands at 4 k-points): 9 s on 4 vCPUs (AMD EPYC).", "Our DFT code, r²SCAN DFPT Γ-point phonons, permittivity and Born charges with their ground state (12 atoms, 72 k-points, further k-points of its own for the field's response): 23 s on 16 vCPUs (AMD EPYC).", "pydefect, finite-size charge corrections, 11 runs: 2 to 3 s each on 4 vCPUs (AMD EPYC), summing to 28 s.", "Its runs, timed or not, include those on the perfect crystal, and the semilocal search for the defect's structures."]}}